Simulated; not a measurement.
{"formula": "Pt5CuZn4", "space_group": "P4/mmm", "property": "optical response and colour of a metal", "method": {"name": "r²SCAN", "program": "dft", "known_error": "In our tests on 21 metals, its reflectance near 633 nm missed the measured one by 4 percentage points in the median, but by 19 to 28 in copper, TiN and AuAl₂, and in an earlier test by 38 in VN."}, "notes": ["The spectrum is that of independent particles, without local fields or spin–orbit coupling. The free electrons' damping isn't calculated, but taken as 0.1 eV. The transitions between bands are smeared by 0.1 eV, and their lifetimes, which would smooth peaks and dips, are left out.", "A reflectance is a flat surface's at normal incidence, and the colour is that of its mirror reflection in daylight. They and ε are means over polarisations. The film is free-standing and has that mean ε, and the sunlight is AM1.5G. The sphere is far smaller than the wavelength, and a value for a range is a mean over photon energy.", "The lowest plasmon is taken as the first energy at which ε₁ rises through zero with an ε₂ under 2, or under 5 if that zero is sharp."], "structure": {"cell": {"a": 2.852, "c": 17.206}, "sites": [["Pt", "1a", 0, 0, 0], ["Pt", "2g", 0, 0, 0.2015], ["Pt", "2g", 0, 0, 0.4015], ["Cu", "1d", 0.5, 0.5, 0.5], ["Zn", "2h", 0.5, 0.5, 0.101], ["Zn", "2h", 0.5, 0.5, 0.3033]], "relaxed_in": "r²SCAN", "starting_structure": "a calculated one from the Alexandria database"}, "values": {"unscreened_plasma_energy_of_free_electrons_eV": 7.13, "least_unscreened_plasma_energy_over_polarisations_eV": 6.82, "polarisation_of_plasmon_and_onset": "along c", "lowest_plasmon_eV": null, "interband_onset_eV": null, "reflectance_percent": {"450 nm": 55, "550 nm": 57, "633 nm": 59, "650 nm": 60}, "permittivity_at_633_nm": {"ε1": -5.0, "ε2": 16}, "interband_ε2": {"0.5 eV": 26, "0.75 eV": 21, "1 eV": 17, "1.25 eV": 14, "1.5 eV": 15, "2 eV": 16, "3 eV": 10, "5 eV": 5.9}, "plasmonic_quality_−ε1/ε2_at_633_nm": 0.3, "colour_CIELAB": {"L*": 80, "a*": 1, "b*": 3, "C*": 3}, "sunlight_absorbed_by_an_opaque_piece_percent": 34, "daylight_through_a_10_nm_film_percent": 27, "width_of_hyperbolic_range_eV": 0.0, "absorption_of_a_small_sphere_in_water_um2_per_um3": {"400 to 700 nm": 19, "700 to 1350 nm": 5.6}, "mean_interband_ε2_from_800_to_2500_nm": 18}, "ground_state": {"method": "r²SCAN", "program": "dft", "energy_above_hull_meV_per_atom": 8, "magnetic_order": "none"}, "notes_on_the_results": {"notes": ["The free electrons' plasma energy is 7.13 eV (6.8 across c and 7.7 along c). The plasmon is given for light polarised along c, where the crystal conducts best. That polarisation's ε₁ first rises through zero at 4.78 eV, but with an ε₂ of 4.9 that is too damped to count as a plasmon. With such a loss a zero counts only if its width is under a fifth of its energy, and this one's width is 3.27 eV. That polarisation has no plasmon up to 24 eV.", "For light polarised along c, the ε₂ of the transitions between bands is already over 1 at 0.3 eV, the lowest energy that is looked at, so no onset is given.", "At 633 nm, by axis, ε is −1.1 + 18i across c and −13 + 12i along c. Depending on the polarisation, it reflects 54% across c and 71% along c, a contrast of 17 points.", "The absorption of a small sphere of it in water has no strong, clear peak between 0.5 and 5 eV, but rises to 63 μm² per μm³ by 5 eV. The sphere's plasmon needs ε₁ near −3.5 and a small ε₂.", "From 6.51 eV to 7.22 eV, ε₁ is negative for one polarisation and positive for another, and that is the widest of several such stretches. But to count as hyperbolic it has to be larger in size than ε₂ in both, and no such range is 0.05 eV wide. Within that stretch it comes nearest at 6.72 eV, where ε is −0.30 + 5.9i across c and 0.14 + 5.2i along c."]}, "run_times": {"this_property": ["r²SCAN single point with independent-particle optics (10 atoms, 484 k-points, 242-point k-mesh for the optics, 151 bands, k·p interpolation between the k-points): 2.5 min on 4 vCPUs (AMD EPYC)."]}}